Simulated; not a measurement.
{"property": "capture of carriers at a defect's level", "host": "Hf₀.₅Zr₀.₅O₂ in hafnia's polar orthorhombic form, with Hf and Zr in alternate (001) planes", "formula": "HfZrO4", "space_group": "Pc", "defect": "Sc on a site of Hf next to Ti on a site of Hf", "symbol": "Sc_Hf–Ti_Hf", "level": "(0/-1)", "series": ["Capture at the levels of Sc_Hf–Ti_Hf in Hf₀.₅Zr₀.₅O₂ in hafnia's polar orthorhombic form, with Hf and Zr in alternate (001) planes", "Capture at the (0/-1) level of Sc_Hf in Hf₀.₅Zr₀.₅O₂ in hafnia's polar orthorhombic form, with Hf and Zr in alternate (001) planes, alone and with a neighbouring defect", "Capture at the (0/-1) level of Ti_Hf in Hf₀.₅Zr₀.₅O₂ in hafnia's polar orthorhombic form, with Hf and Zr in alternate (001) planes, alone and with a neighbouring defect"], "method": "Every value is calculated by DFT, and not measured, in our plane-wave PAW DFT code. Each is under its method's name: the screened hybrid HSE06; DD-r²SCAN, which is r²SCAN with a share of 1/ε∞ = 0.205 of unscreened exact exchange; the middle-range hybrid HISS; or plain r²SCAN, whose gap is too narrow. The cell has 144 sites, on r²SCAN's lattice, with one mean-value k-point and smooth cutoffs centred on 510 eV (HSE06 and HISS) and 540 eV (DD-r²SCAN and r²SCAN). Each charge's start came from a search of many sites, shapes and spins in r²SCAN and HSE06, on an earlier build. HSE06 relaxed those starts. To find two states that a downhill path joins, one charge's structure is then given the other charge and relaxed. Each method relaxed both states at those spins, and followed each along the line through the minima, with closed shells kept unpolarised. Lower electronic states were searched for at both minima's structures, and not at the other points. The points take a looser SCF tolerance than the default, which moved a test's energy by under 0.2 meV. Where the carrier leaves its orbital on the defect, the difference of the two curves is extended as a straight line. Levels have Kumagai and Oba's correction (Phys. Rev. B 89, 195205), and count from that method's own band edges. The ions beyond the cell are added, as a second vibration that a point charge displaces, to the relaxation energies, Huang–Rhys factors, light, barriers and cross-sections. Cross-sections follow Alkauskas, Yan and Van de Walle (Phys. Rev. B 90, 075202), on each method's anharmonic curves. All take HSE06's electron–phonon coupling with the bands within 26 meV of the edge, uncorrected for the cell's charge, and a point charge's Sommerfeld factor at HSE06's harmonic mean mass. That analysis is by our own code. There is no spin–orbit coupling, dispersion term, vibrational entropy or narrowing of the gap by vibrations.", "lab_check": {"result": "This kind missed most of the marks that were set before it was compared with measurements. Only its levels passed. The figures are HSE06's, mostly for Si, Ge and GaN, and no gate oxide or silicon nitride was checked.", "levels": "Passed in HSE06 and DD-r²SCAN, and missed in the other two. 55 of 57 were found, and missed by 0.13 eV on average (10% of the gap), and by up to 0.67. DD-r²SCAN's missed by 0.13, HISS's by 0.18 and r²SCAN's by 0.28. Differences within a host missed by 0.14 eV, which is 90% of their mean size, though those over 0.2 eV had the right sign in 93% of pairs. The only three in oxides (Ga₂O₃ and ZnO) were all about 0.4 eV too shallow (34 to 71% of their depth). HSE06's gaps of GaN and AlN are 8% too narrow, and the other hybrids' 5 to 16% too wide. Oxides' gaps may be further off.", "relaxation_energies": "Missed. 20 were too large by 0.17 eV on average (53% of the measured mean), as an offset and not a factor, and the other hybrids' were larger still. In GaN about 0.07 eV of that comes from how the measured ones are defined. Changes within a host were good to 28%, and those over 0.1 eV had the right sign in 96% of pairs. Ten phonon energies were 37% too low, largely as they leave out the ions beyond the cell.", "light": "Missed. All 16 energies were too low, by 0.45 eV on average (17%; DD-r²SCAN's missed by 12% and HISS's by 11%) and by up to 1.3 in ZnO, though changes over 0.2 eV within a host all had the right sign. Ten widths in GaN were within 11% on average, but their order was unreliable.", "cross_sections": "Missed badly. 30 of 44 got a value. The 16 that release under three times their relaxation energy were off by a median factor of 10, and by up to 10⁵. The other 14 were off by a median factor of about 6,000, and by up to 10¹⁰ or more, nearly all too low, as were all 7 at attractive centres.", "barriers": "Missed. The cross-sections' own had a value for only 11, which missed by 0.02 eV on average, or as much as their size. Of the 16 classical barriers on the curves, 8 were under 0.1 eV, and the rest were 0.12 to 2.3 eV. So a high barrier or a small cross-section here doesn't show that the real capture is slow."}, "known_error": "A random sample, of 69 levels of 25 defects, was repeated in HSE06 in a cell about twice as large, at one k-point. In gaps over 2 eV the levels moved by 0.3% of the gap on average, the relaxation energies by 1.5% of their mean and the barriers by 5% of theirs. In narrower gaps those were 1.3%, 7% and 27%, the last mostly in a few cases. Cross-sections typically moved under twofold, but at worst by over 10⁵ (in Ge). By the later, fuller set of those repeats, about one in nine distances between the minima, and one in seven Huang–Rhys factors, moved by 10% or more. Searching 26 crossings in all coordinates changed their barriers by about 20% of their mean, and lowered 5 by over 0.1 eV. In a small cell, VASP's HSE06 repeated 172 sums of the two relaxation energies to 0.3% of their mean in the wider gaps, and to 0.5% in the narrower. In one more it ended in another electronic state, and was 55% higher. A barrier that rests on an extended curve is rough. Searching 61 defects again, with three times the random moves, found a lower state at 7 of their 183 stable charges (4%).", "definitions": "Q is the mass-weighted distance along the straight line from the higher charge's minimum (x = 0) to the lower's (x = 1). A charge's relaxation energy is its energy at the other's structure above its own minimum. Its phonon energy is from the cell's curvature along Q about that minimum, and its Huang–Rhys factor counts the phonons in its relaxation. A barrier on the curves is the least classical energy at which the two states meet, with the carrier at its band's edge. Tunnelling or a crossing off the line can make a real activation energy far lower, and a repulsive centre's field adds to it. Marcus's is (released − λ)²/4λ, for the mean relaxation energy λ, where the two are within twofold. A capture is inverted if it releases more than the final charge's relaxation energy. Light's energies are vertical ones, between the level and that band's edge. They're given where they lie in the gap and both charges keep the carrier on the defect, and don't show that it glows. A width is at half height, for a Gaussian. It takes one vibration along the line for all those in the cell, and so is narrower than they would give wherever soft and stiff ones both take part. A cross-section is for direct capture by many phonons alone, into one final structure, and is the coefficient over √(3kT/m), with the density-of-states mass. It leaves out capture through excited or hydrogen-like states, other vibrations, Auger capture and light, so a real one can be far larger. The carrier is taken to be in its band, though many oxides trap holes by themselves. A host's atom between the sites, with an empty site beside it, has sometimes just swung aside by about 1 Å, with its bonds whole. A small v is a vacancy.", "notes_with_values_in_HSE06_unless_they_name_another_method": ["In this host HSE06 traps a hole with no defect, about 0.35 eV from its band's edge. So a defect binds one only by as much as its level is deeper than that.", "Some of these results are doubtful; see the notes after them."], "band_gap_eV": {"HSE06": 5.62, "DD-r²SCAN": 6.33, "HISS": 6.49, "r²SCAN": 4.47}, "level_above_valence_band_eV": {"HSE06": 0.82, "DD-r²SCAN": 1.23, "HISS": 1.34, "r²SCAN": 0.18}, "distance_between_the_minima_u½Å": {"HSE06": 2.83, "DD-r²SCAN": 2.83, "HISS": 2.9, "r²SCAN": 2.49}, "longest_move_of_an_atom_Å": {"HSE06": 0.26, "DD-r²SCAN": 0.26, "HISS": 0.26, "r²SCAN": 0.23}, "part_of_each_relaxation_energy_from_ions_beyond_the_cell_eV": 0.29, "states": [{"charge": 0, "net_spin_μB": 1, "structure_in_HSE06": "One Sc lies on a 7-fold site of Hf, with 7 O at 2.10 to 2.32 Å. One Ti lies on a 7-fold site of Hf, with 7 O at 1.85 to 2.35 Å. Those two atoms are 3.94 Å apart.", "relaxation_is_a_rough_one_from_an_extended_curve_in": "HSE06, DD-r²SCAN and r²SCAN", "relaxation_energy_eV": {"HSE06": 1.22, "DD-r²SCAN": 1.35, "HISS": 1.51, "r²SCAN": 0.83}, "phonon_energy_meV": {"HSE06": 34, "DD-r²SCAN": 35, "HISS": 36, "r²SCAN": 31}, "Huang_Rhys_factor": {"HSE06": 31.0, "DD-r²SCAN": 34.0, "HISS": 38.0, "r²SCAN": 21.0}}, {"charge": -1, "net_spin_μB": 0, "structure_in_HSE06": "One Sc lies on a 7-fold site of Hf, with 7 O at 2.09 to 2.34 Å. One Ti lies on a 7-fold site of Hf, with 7 O at 1.86 to 2.65 Å. Those two atoms are 3.58 Å apart.", "relaxation_energy_eV": {"HSE06": 1.43, "DD-r²SCAN": 1.47, "HISS": 1.56, "r²SCAN": 1.2}, "phonon_energy_meV": {"HSE06": 37, "DD-r²SCAN": 38, "HISS": 39, "r²SCAN": 37}, "Huang_Rhys_factor": {"HSE06": 34.0, "DD-r²SCAN": 34.0, "HISS": 36.0, "r²SCAN": 28.0}}], "electron_capture": {"reaction": "Sc_Hf–Ti_Hf(0) + e⁻ → Sc_Hf–Ti_Hf(-1)", "centre": "neutral", "energy_released_eV": {"HSE06": 4.8, "DD-r²SCAN": 5.1, "HISS": 5.15, "r²SCAN": 4.29}, "barrier_on_the_curves_eV": {"DD-r²SCAN": "over 2.5", "HISS": "over 2.5"}, "Marcus's_barrier_eV": {"HSE06": 2.28, "DD-r²SCAN": 2.42, "HISS": 2.14, "r²SCAN": "over 2.5"}, "emitted_light_eV": {"HSE06": 3.37, "DD-r²SCAN": 3.64, "HISS": 3.59, "r²SCAN": 3.09}, "its_width_at_0_K_eV": {"HSE06": 0.58, "DD-r²SCAN": 0.58, "HISS": 0.59, "r²SCAN": 0.57}, "doubts_on_the_cross_section": "In HSE06 the capture releases over three times its relaxation energy, where one vibration gives far too little, and other routes usually take over.", "direct_multiphonon_cross_section_at_300_K_cm²": {"HSE06": "under 1e-24", "DD-r²SCAN": "under 1e-24", "HISS": "under 1e-24", "r²SCAN": "under 1e-24"}, "in_HSE06": {"coupling_eV_per_u½Å": 0.018, "coupling_taken_at": "Sc_Hf–Ti_Hf(0)", "Sommerfeld_factor_at_300_K": 1.0}}, "hole_capture": {"reaction": "Sc_Hf–Ti_Hf(-1) + h⁺ → Sc_Hf–Ti_Hf(0)", "centre": "attractive", "energy_released_eV": {"HSE06": 0.82, "DD-r²SCAN": 1.23, "HISS": 1.34, "r²SCAN": 0.18}, "barrier_rests_on_an_extended_curve_in": "HSE06, DD-r²SCAN and r²SCAN", "barrier_on_the_curves_eV": {"HSE06": 0.04, "DD-r²SCAN": 0.0, "HISS": 0.01}, "Marcus's_barrier_eV": {"HSE06": 0.05, "DD-r²SCAN": 0.01, "HISS": 0.01, "r²SCAN": 0.17}, "absorbed_light_that_frees_the_carrier_eV": {"HSE06": 2.25, "DD-r²SCAN": 2.69, "HISS": 2.9, "r²SCAN": 1.38}, "doubts_on_the_cross_section": "A value over 1.7e-14 cm² passes what s-wave scattering allows at 300 K, so it only shows that the capture is very fast.", "direct_multiphonon_cross_section_at_300_K_cm²": {"HSE06": 1e-13, "DD-r²SCAN": 3.5e-13, "HISS": 3.4e-13, "r²SCAN": 1.6e-15}, "its_range_among_the_hybrids_in_decades": 0.5, "in_HSE06": {"coupling_eV_per_u½Å": 0.043, "coupling_taken_at": "Sc_Hf–Ti_Hf(0)", "Sommerfeld_factor_at_300_K": 9.0, "coefficient_at_300_K_cm³_per_s": 7.4e-07, "cross_section_cm²": {"150 K": 1.6e-13, "450 K": 7.8e-14}, "its_activation_energy_near_300_K_eV": -0.02}}, "agreement_between_methods": {"the_level_lies": {"in the gap's lower half": "HSE06, DD-r²SCAN, HISS and r²SCAN"}, "the_lower_barrier_on_the_curves_is": {"the hole's": "HSE06, DD-r²SCAN, HISS and r²SCAN"}, "the_electron's_capture_is": {"inverted": "HSE06, DD-r²SCAN, HISS and r²SCAN"}, "the_hole's_capture_is": {"not inverted": "HSE06, DD-r²SCAN, HISS and r²SCAN"}, "range_of_λ_among_the_hybrids_as_percent_of_its_mean": 15}, "atoms_in_HSE06": {"orbital_that_takes_the_carrier": "By Löwdin's projections at x = 0.5 and one k-point, which can make like atoms differ, it has 63% on O11 (mostly p) and 14% on O1 (mostly p), and 2% on the half of the atoms that is furthest from the defect.", "bonds_and_near_distances_that_change_most_Å_from_0_to_-1": ["O13–Ti1 2.349 → 2.645", "O11–Ti1 2.162 → 1.903", "O2–Ti1 1.945 → 2.166", "O1–Hf1 2.407 → 2.218", "Zr1–O11 2.278 → 2.145", "Zr1–O14 2.237 → 2.330"], "columns": "atom | place at x = 0, in Å from the defect's middle | move to x = 1, in Å | moments at x = 0 and 1, in μB | Bader charges likewise", "nearest_atoms": ["Sc1 | 1.35 1.43 -0.01 | -0.04 -0.10 -0.02 | 0.00 0.00 | 2.18 2.19", "Ti1 | -1.35 -1.43 0.01 | 0.17 0.20 -0.03 | -0.02 0.00 | 2.43 2.42", "O1 | -2.04 0.10 -0.76 | -0.15 0.06 0.03 | 0.15 0.00 | -1.21 -1.30", "O2 | -2.66 -2.35 1.13 | -0.01 0.01 -0.02 | 0.00 0.00 | -1.33 -1.37", "O3 | -0.85 -0.43 1.68 | 0.03 0.04 -0.01 | 0.00 0.00 | -1.31 -1.30", "O4 | -0.38 -2.63 -1.29 | 0.00 -0.03 0.01 | 0.00 0.00 | -1.35 -1.36", "O5 | -0.10 2.33 1.21 | -0.01 -0.01 -0.01 | 0.00 0.00 | -1.38 -1.38", "O6 | 2.39 2.73 -1.35 | -0.02 -0.03 0.00 | 0.00 0.00 | -1.39 -1.39", "O7 | 2.56 2.71 1.21 | -0.01 -0.02 -0.01 | 0.00 0.00 | -1.38 -1.38", "O8 | 1.82 0.31 1.76 | 0.00 -0.01 0.01 | 0.01 0.00 | -1.36 -1.36", "O9 | 2.97 0.27 -0.84 | 0.05 0.00 0.00 | 0.03 0.00 | -1.36 -1.37", "O10 | -0.08 -2.72 1.18 | 0.03 0.01 0.02 | 0.00 0.00 | -1.36 -1.37", "O11 | 0.33 -0.32 -0.76 | 0.02 -0.07 0.01 | 0.75 0.00 | -0.86 -1.30", "O12 | -0.30 2.33 -1.36 | -0.03 0.01 0.00 | 0.01 0.00 | -1.38 -1.38", "O13 | -2.98 -2.43 -1.36 | -0.06 -0.05 -0.07 | 0.00 0.00 | -1.36 -1.35", "Zr1 | 0.96 -1.39 -2.67 | -0.02 0.03 0.10 | 0.01 0.00 | 2.73 2.74", "Hf1 | -3.99 1.31 -0.03 | 0.01 -0.03 -0.02 | 0.01 0.00 | 2.77 2.77", "O14 | 2.56 -2.38 -3.89 | 0.01 -0.01 0.01 | 0.00 0.00 | -1.39 -1.39"]}, "curves_in_HSE06": {"columns": "x | Q in u½Å | the cell's energy in eV above its own minimum, of Sc_Hf–Ti_Hf(0) | of Sc_Hf–Ti_Hf(-1). Brackets mark a point that the curve leaves out, as one charge's electrons are changing their state there or before it, and a dash one that wasn't obtained.", "points": ["-1.41 | -4.01 | 2.627 | 6.672", "-1.07 | -3.02 | 1.421 | 4.801", "-0.72 | -2.04 | 0.617 | 3.298", "-0.37 | -1.04 | 0.153 | 2.093", "0.00 | 0.00 | 0.000 | 1.149", "0.25 | 0.71 | 0.067 | 0.664", "0.50 | 1.42 | 0.256 | 0.305", "0.75 | 2.12 | 0.542 | 0.079", "1.00 | 2.83 | (0.788) | 0.000", "1.34 | 3.78 | (0.932) | 0.161", "1.64 | 4.64 | (1.374) | 0.626", "1.93 | 5.47 | – | 1.427", "2.22 | 6.30 | – | 2.628"]}, "host_crystal": {"primitive_cell_Å": ["0.0000 5.0511 0.0000", "-0.0077 0.0000 5.0781", "5.2654 0.0000 -0.0080"], "supercell_matrix": [[-2, 1, -1], [1, -2, -1], [-1, -2, 1]], "nearest_image_Å": 12.5, "means_over_directions_in_r²SCAN": {"optical_permittivity": 4.88, "static_permittivity": 23.6, "mean_longitudinal_optical_phonon_meV": 83}, "masses_of_one_band_and_valley_in_HSE06": {"electron": {"density_of_states": 1.8, "harmonic_mean": 1.8}, "hole": {"density_of_states": 2.5, "harmonic_mean": 1.7}}}, "notes_on_the_results": {"notes_with_values_in_HSE06_unless_they_name_another_method": ["The search for starts, in HSE06 or r²SCAN, met a state well under its own lowest Sc_Hf–Ti_Hf(0), at this charge or another, in which the host had rearranged further or another defect had formed. That state wasn't taken as a start.", "This Sc_Hf–Ti_Hf(-1) lies 0.03 eV above the lowest that was found at that charge. The level between the two charges' lowest states is at 0.79 eV from the valence band's edge."]}, "run_times": ["HSE06 relaxation and search for lower electronic states in our DFT code, 3 runs (144 atoms): 31 to 49 s each on one H100.", "HSE06 in our DFT code: both charges' relaxations, the points of both curves, and the searches for lower electronic states (144 atoms): 255 s on one H100.", "HSE06 relaxation of the perfect supercell, and band edges in the primitive cell, in our DFT code (144 atoms): 24 s on one H200.", "HSE06 electron–phonon couplings with the band edges in our DFT code (144 atoms): 112 s on one H100.", "DD-r²SCAN in our DFT code: both charges' relaxations, the points of both curves, and the searches for lower electronic states (144 atoms): 348 s on one H100.", "DD-r²SCAN relaxation of the perfect supercell, and band edges in the primitive cell, in our DFT code (144 atoms): 24 s on one H200.", "HISS in our DFT code: both charges' relaxations, the points of both curves, and the searches for lower electronic states (144 atoms): 326 s on one H100.", "HISS relaxation of the perfect supercell, and band edges in the primitive cell, in our DFT code (144 atoms): 34 s on one H200.", "r²SCAN in our DFT code: both charges' relaxations, the points of both curves, and the searches for lower electronic states (144 atoms): 1,327 s on 32 vCPUs (AMD EPYC 9755).", "r²SCAN relaxation of the perfect supercell, and band edges in the primitive cell, in our DFT code (144 atoms): 17 s on 32 vCPUs (AMD EPYC)."]}